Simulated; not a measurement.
{"formula": "Ca3Si8P14", "space_group": "P2_1/c", "property": "point defect", "of": {"defect": "Ca vacancy", "site": ["Ca", "4e", 0.3322, 0.1542, 0.8254]}, "method": {"name": "HSE06 supercell at one k-point, with the atoms held where r²SCAN left them after a search in PBEsol, and corrected for its size", "program": "VASP 6.6.1, with our DFT code for the band gap and the permittivities, and pydefect 0.10.1 for the correction", "known_error": "This sort of defect wasn't checked systematically, but donors' levels deeper than 0.1 eV were 0.3 eV from measured ones on average, and anion vacancies' 0.5 eV."}, "notes": ["The remaining notes are on the crystal's structure and ground state.", "The gap in r²SCAN is typically 20 to 30% too narrow, by our tests."], "caution": "Some of these results are doubtful; see the notes after them.", "values": {"host_band_gap_eV": 1.53, "stable_charges": [0, -1, -2], "further_charges_may_be_stable": true, "transition_levels": [{"charges": "0/-1", "above_valence_band_eV": null, "below_conduction_band_eV": null}, {"charges": "-1/-2", "above_valence_band_eV": 0.4, "below_conduction_band_eV": 1.13}]}, "structure": {"cell": {"a": 12.176, "b": 13.566, "c": 6.248, "beta": 90.85}, "sites": [["Ca", "2a", 0, 0, 0], ["Ca", "4e", 0.3322, 0.1542, 0.8254], ["Si", "4e", 0.0834, 0.1872, 0.4632], ["Si", "4e", 0.111, 0.6859, 0.0417], ["Si", "4e", 0.3476, 0.5467, 0.8833], ["Si", "4e", 0.3499, 0.6879, 0.3829], ["P", "4e", 0.141, 0.0537, 0.6422], ["P", "4e", 0.1458, 0.1786, 0.129], ["P", "4e", 0.1628, 0.5471, 0.8732], ["P", "4e", 0.167, 0.6736, 0.3871], ["P", "4e", 0.4088, 0.1031, 0.2876], ["P", "4e", 0.4174, 0.5535, 0.2241], ["P", "4e", 0.4244, 0.6795, 0.7165]], "relaxed_in": "r²SCAN", "starting_structure": "a calculated one from the Materials Project"}, "ground_state": {"method": "r²SCAN", "program": "our DFT code", "energy_above_hull_meV_per_atom": 0, "magnetic_order": "none"}, "notes_on_the_results": {"notes": ["Charges from +2 to −2 were calculated, in a supercell of 100 atoms whose images lie 12.5 Å apart. There, at one mean-value k-point, away from Γ, VASP relaxed 15 defect structures with PBEsol, and then, with r²SCAN, the best at each charge that the defect held. A relaxation stops, often at its first step in the second functional, once it is predicted to gain under 4 meV more in the first or 8 meV in the second, and that gain is counted. One that runs out of steps may have up to 50 meV left. The size correction (after Kumagai and Oba) uses a static permittivity of 13.0 to 14.6 by axis. Of two sites it is on the one that is lowest at a charge of 0, by 0.38 eV in PBEsol. Its other charges were started only there, and on another site its levels may differ.", "VASP then ran HSE06 on three of the defect's structures and on the perfect cell, with the atoms held. Those are the states that were stable in r²SCAN or might become so, and the hybrid hasn't tested any other charge. The valence-band top is the perfect cell's highest level, moved by r²SCAN's step from its k-point to the true top, and the gap of 1.5 eV is HSE06's by our DFT code.", "As the Fermi level rises through the gap, the defect's charge goes from 0 to −1, then −2. (0/−1) isn't settled: at a charge of 0, a further hole may well be held like the one before it, but this method can't show by how much. (−1/−2) lies 0.40 eV above the valence-band top and 1.13 eV below the conduction-band bottom. It isn't known whether the defect can turn positive.", "Counting from the valence-band top, the study from r²SCAN's energies, in the same gap, has (0/−1) at 0.12 eV; (−1/−2) at 0.51 eV. Not all of that study's levels are settled.", "At a charge of −1, with one unpaired electron and 48% of the atoms' spin on one P, its 7 nearest P (at first 2.92 to 3.43 Å away) move by up to 0.2 Å outwards and 0.1 Å inwards. At a charge of −2, its 7 nearest P (at first 2.92 to 3.43 Å away) move by up to 0.2 Å outwards and 0.1 Å inwards.", "These further numbers aren't settled. By HSE06's own states, at 0, −1 and −2, (0/−1) lies 0.10 eV inside the valence band.", "The study in r²SCAN has these doubts, which the hybrid hasn't tested. Two or more of the vacancy's holes can bond the anions around it in many ways, and the search began from few of those. In our tests on cations' vacancies a wider one lowered some states by over 1 eV, and changed the stable charges of 25 of 38, mostly by adding a positive one low in the gap. So at the charges that hold that many holes the energy may be too high, and a stable charge or a level may be missing or wrong."]}, "run_times": {"this_property": ["Our DFT code, r²SCAN single point (50 atoms, 12 k-points): 9 s on 16 vCPUs (AMD EPYC).", "Our DFT code, HSE06 single point with band energies (50 atoms, 6 k-points, bands at 4 k-points): 3.7 min on 32 vCPUs (AMD EPYC).", "Our DFT code, r²SCAN single point with band energies (50 atoms, 45 k-points, bands at 4 k-points): 20 s on 16 vCPUs (AMD EPYC).", "Our DFT code, r²SCAN DFPT Γ-point phonons, permittivity and Born charges with their ground state (50 atoms, 20 k-points, further k-points of its own for the field's response): 7.1 min on 16 vCPUs (AMD EPYC).", "pydefect, finite-size charge corrections, 15 runs: 2 to 4 s each on 4 vCPUs, summing to 37 s.", "Its runs, timed or not, include those on the perfect crystal, and the semilocal search for the defect's structures."]}}